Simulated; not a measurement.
{"formula": "LaNi5P2", "space_group": "Immm", "property": "Bader charges", "method": {"name": "r²SCAN, with Bader's analysis of the density", "program": "our DFT code", "known_error": "In our tests on over 100 crystals, our DFT code's and VASP's mean charges of an element differed by 0.01 e in the median, and by about 0.3 e at most, in perchlorates, where our DFT code's match a calculation with all the electrons."}, "notes": ["A Bader charge is not an oxidation state: in a salt it's usually smaller, and in an alloy it also counts how the atoms share the space.", "Our own script averages the atoms' charges, and gives any maximum of the density on a bond between two like atoms of a non-metal or metalloid to those atoms.", "Electrons between the atoms, as in an electride, count as an atom's unless the density has a maximum there."], "structure": {"cell": {"a": 3.746, "b": 6.393, "c": 9.032}, "sites": [["La", "2a", 0, 0, 0], ["Ni", "2d", 0.5, 0, 0.5], ["Ni", "8l", 0, 0.1874, 0.3415], ["P", "4j", 0.5, 0, 0.262]], "relaxed_in": "r²SCAN", "starting_structure": "a calculated one from the Alexandria database"}, "values": {"mean_charges_e": {"La": 1.52, "Ni": -0.04, "P": -0.65}, "mean_basin_volumes_Å3": {"La": 19.3, "Ni": 12.1, "P": 14.3}}, "ground_state": {"method": "r²SCAN", "program": "our DFT code", "energy_above_hull_meV_per_atom": 23, "magnetic_order": "none"}, "run_times": {"this_property": ["Our DFT code, r²SCAN single point with Bader charges (8 atoms, 864 k-points): 40 s on 4 vCPUs (AMD EPYC)."]}}